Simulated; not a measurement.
{"formula": "Sc9Sn3N2", "space_group": "P-3m1", "property": "a calculation that gave no result", "of": {"calculation": "magnetocrystalline anisotropy", "settings": {"functional": "r2SCAN", "self-consistent": false}}, "method": {"name": "magnetocrystalline anisotropy, for the crystal as relaxed in r²SCAN", "program": "dft"}, "caution": "The crystal's structure or ground state is in some doubt; see the notes after the results.", "structure": {"cell": {"a": 6.325, "c": 7.749}, "sites": [["Sc", "3e", 0.5, 0, 0], ["Sc", "6i", 0.1679, 0.8321, 0.3299], ["Sn", "1a", 0, 0, 0], ["Sn", "2d", "1/3", "2/3", 0.6636], ["N", "2d", "1/3", "2/3", 0.1621]], "relaxed_in": "r²SCAN", "starting_structure": "a calculated one from the Alexandria database"}, "ground_state": {"method": "r²SCAN", "program": "dft", "energy_above_hull_meV_per_atom": 17, "magnetic_order": "ferromagnetic", "kind_of_order_is_decided_in_this_method": false}, "notes_on_the_results": {"notes": ["The anisotropy is not settled, since the spins' response to spin–orbit coupling could not be solved.", "The remaining notes are on the crystal's structure and ground state.", "The magnetic order is undecided, since the lowest states are too close to rank with confidence. DFT often gives a metal weak moments that the real one lacks, so this one's may not be real."]}, "run_times": {"this_calculation": ["r²SCAN single point with force-theorem magnetic anisotropy, stopped by an error (14 atoms, 144 k-points, spin-polarised): 21 s on 16 vCPUs (AMD EPYC)."]}}